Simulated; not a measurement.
{"material": "ZnS with Cd on 4.17% of the cation sites, stress-free", "wanted": "its permittivity, stiffness and piezoelectric constants", "series": ["Wurtzites with 2 Cd on cation sites, in a cell of 48 formula units, stress-free: the host changes", "ZnS with 2 X on cation sites, in a cell of 48 formula units, stress-free: the element X changes", "ZnS with n Cd on cation sites, in a cell of 48 formula units, stress-free: the number n changes"], "method": "Plane-wave PAW DFT in our DFT code, at 0 K, in a neutral periodic cell of 48 formula units, Zn46Cd2S48, with a smooth cutoff centred at 570 eV (510 in HSE06). Structures were searched with the learned potential PET-MAD, and relaxed on the forces of r²SCAN+rVV10. The cations are in one fixed quasi-random arrangement. The cell's a and c are relaxed, and it keeps its hexagonal shape. Values in r²SCAN, PBEsol, LDA and HSE06 are each relaxed again in that functional, on its own lattice. Gaps are between the last filled and the first empty level on four k-points that include Γ, after a search for lower electronic states. Optical permittivities and Born charges are by perturbation theory, on k-points that our DFT code refines. The ions' harmonic response, the stiffness and the Berry phases are by finite differences on a shifted 2×2×2 k-mesh, and in HSE06 on those four points.", "definitions": "Permittivities are relative and at fixed strain, stiffnesses are at fixed field, and piezoelectric constants are the proper ones. All are those of one domain, with no part from moving walls, hopping defects or a change of phase. Axis 3 is c, from a cation to the anion that it bonds along c, and the tensors are averaged about it. d33f = e33/C33 and e31f = e31 − e33·C13/C33 are a clamped film's, kt² = e33²/(e33² + ε₀·ε33·C33), and the sound speed is the longitudinal one at open circuit. The effective polar frequency is that at which one vibration with all the Born charges' strength would give the ions' part of the permittivity. The shifts are means along axis 3, for a field or a strain along it, and linearity is tested only there. Coordinations are Hoppe's effective ones.", "known_errors": ["Mean errors of r²SCAN+rVV10 against measurements at room temperature, with marks that were set beforehand: undoped wurtzites' stiffness, 5% on 15 values (mark 10%); undoped wurtzites' piezoelectric constants, 17% on 6 values (mark 20%); undoped wurtzites' static permittivity, 8% on 5 values (mark 15%); d33 in wurtzite alloys other than AlScN, 57% on 4 values (mark 30%), which misses; their gain in d33, 37% on 6 changes with doping (mark 50%); wurtzites' optical permittivity, 12% on 11 values (mark 10%) and 37% on 5 changes with doping (mark 50%), which misses.", "Most alloys' measured values are films' or resonators', and laboratories differ by up to about half, so that error may not all be the method's. Strained films, GaN's piezoelectric constants and hosts other than AlN, GaN and ZnO weren't checked against measurements.", "Against denser k-meshes, in three alloys, the semilocal permittivities, stiffnesses and e33 moved by 0.2% at most, and the shears' e by under 2%.", "In 8 polar cells VASP, along our DFT code's patterns of shifts, differed on average by 12.6% in the ions' part of ε33, 1.2% in e33 and 0.3% in C33.", "In 12 nitride alloys, the standard deviation between two or three quasi-random arrangements was 0 to 8% in e33, 1 to 12% in d33f and 0 to 5% in ε33."], "phases": {"wurtzite": {"static_permittivity_33": {"r²SCAN+rVV10": 8.68, "r²SCAN": 8.81, "PBEsol": 9.26, "LDA": 9.04, "HSE06": 8.66}, "static_permittivity_11": {"r²SCAN+rVV10": 8.2, "r²SCAN": 8.29, "PBEsol": 8.71, "LDA": 8.54, "HSE06": 8.13}, "optical_permittivity_33": {"r²SCAN+rVV10": 5.51, "r²SCAN": 5.46, "PBEsol": 6.13, "LDA": 6.23, "HSE06": 5.17}, "optical_permittivity_11": {"r²SCAN+rVV10": 5.4, "r²SCAN": 5.35, "PBEsol": 6.0, "LDA": 6.09, "HSE06": 5.08}, "e33_C_per_m2": {"r²SCAN+rVV10": 0.23, "r²SCAN": 0.18, "PBEsol": 0.18, "LDA": 0.21, "HSE06": 0.17}, "e31_C_per_m2": {"r²SCAN+rVV10": -0.18, "r²SCAN": -0.15, "PBEsol": -0.16, "LDA": -0.17, "HSE06": -0.14}, "e15_C_per_m2": {"r²SCAN+rVV10": -0.13, "r²SCAN": -0.11, "PBEsol": -0.1, "LDA": -0.11, "HSE06": -0.1}, "d33_pm_per_V": {"r²SCAN+rVV10": 2.5, "r²SCAN": 2.0, "PBEsol": 2.1, "LDA": 2.2, "HSE06": 2.0}, "d31_pm_per_V": {"r²SCAN+rVV10": -1.6, "r²SCAN": -1.3, "PBEsol": -1.4, "LDA": -1.4, "HSE06": -1.3}, "d15_pm_per_V": {"r²SCAN+rVV10": -4.8, "r²SCAN": -3.9, "PBEsol": -3.8, "LDA": -3.9, "HSE06": -3.5}, "d33f_pm_per_V": {"r²SCAN+rVV10": 1.49, "r²SCAN": 1.2, "PBEsol": 1.25, "LDA": 1.29, "HSE06": 1.2}, "e31f_C_per_m2": {"r²SCAN+rVV10": -0.25, "r²SCAN": -0.21, "PBEsol": -0.22, "LDA": -0.24, "HSE06": -0.19}, "thickness_coupling_kt2_percent": {"r²SCAN+rVV10": 0.4, "r²SCAN": 0.3, "PBEsol": 0.3, "LDA": 0.3, "HSE06": 0.3}, "C33_GPa": {"r²SCAN+rVV10": 152, "r²SCAN": 148, "PBEsol": 147, "LDA": 161, "HSE06": 140}, "C11_GPa": {"r²SCAN+rVV10": 127, "r²SCAN": 125, "PBEsol": 124, "LDA": 135, "HSE06": 120}, "C12_GPa": {"r²SCAN+rVV10": 62, "r²SCAN": 58, "PBEsol": 59, "LDA": 65, "HSE06": 56}, "C13_GPa": {"r²SCAN+rVV10": 48, "r²SCAN": 45, "PBEsol": 46, "LDA": 51, "HSE06": 43}, "C44_GPa": {"r²SCAN+rVV10": 28, "r²SCAN": 29, "PBEsol": 28, "LDA": 30, "HSE06": 28}, "sound_speed_along_c_km_per_s": {"r²SCAN+rVV10": 6.01, "r²SCAN": 5.97, "PBEsol": 5.88, "LDA": 6.06, "HSE06": 5.86}, "gap_eV": {"r²SCAN+rVV10": 2.7, "r²SCAN": 2.7, "PBEsol": 2.09, "LDA": 2.11, "HSE06": 3.28}, "lattice_constants_A": {"r²SCAN+rVV10": [3.805, 6.247], "r²SCAN": [3.821, 6.27], "PBEsol": [3.796, 6.23], "LDA": [3.752, 6.164], "HSE06": [3.848, 6.299]}, "what_explains_them_in_r²SCAN+rVV10": {"c_over_a": 1.642, "mean_u": 0.374, "least_and_most_buckling_of_a_column_A": [0.7, 0.8], "volume_per_cation_site_A3": 39.16, "density_g_per_cm3": 4.215, "by_element": {"Zn": {"coordination": 4.0, "bond_A": 2.328, "bader_charge_e": 0.97, "born_charge_11_33_e": [1.93, 2.02], "shift_against_S_pm_per_MV_per_cm": 0.33, "shift_against_S_pm_per_percent_of_strain": 1.09}, "Cd": {"coordination": 4.0, "bond_A": 2.495, "bader_charge_e": 0.93, "born_charge_11_33_e": [2.02, 2.13], "shift_against_S_pm_per_MV_per_cm": 0.43, "shift_against_S_pm_per_percent_of_strain": 2.19}, "S": {"coordination": 4.0, "bond_A": 2.332, "bader_charge_e": -0.97, "born_charge_11_33_e": [-1.93, -2.03]}}, "effective_polar_frequency_11_33_per_cm": [278, 275], "ions'_part_of_the_permittivity_33": {"linear": 3.17, "between fields of ±1 MV/cm": 3.17}, "with_the_ions_clamped": {"e33_C_per_m2": -0.72, "C33_GPa": 184}, "ions'_part_of_e33_C_per_m2": {"linear": 0.95, "between strains of ±0.5%": 0.95}}}}, "changes": {"from": "ZnS, stress-free", "the wurtzite phase's static permittivity along c": {"r²SCAN+rVV10": 0.05, "r²SCAN": 0.05, "PBEsol": 0.06, "LDA": 0.05, "HSE06": 0.05, "methods_agree_on_the_sign": "too close to tell"}, "the wurtzite phase's e33, in C/m²": {"r²SCAN+rVV10": 0.02, "r²SCAN": 0.02, "PBEsol": 0.01, "LDA": 0.02, "HSE06": 0.01, "methods_agree_on_the_sign": "too close to tell"}, "the wurtzite phase's d33 with its plane clamped, in pm/V": {"r²SCAN+rVV10": 0.14, "r²SCAN": 0.14, "PBEsol": 0.12, "LDA": 0.12, "HSE06": 0.12, "methods_agree_on_the_sign": "yes"}, "the wurtzite phase's thickness coupling kt², in %": {"r²SCAN+rVV10": 0.0, "r²SCAN": 0.1, "PBEsol": 0.1, "LDA": 0.0, "HSE06": 0.1, "methods_agree_on_the_sign": "too close to tell"}, "the wurtzite phase's C33, in GPa": {"r²SCAN+rVV10": -3, "r²SCAN": -4, "PBEsol": -3, "LDA": -3, "HSE06": -3, "methods_agree_on_the_sign": "yes"}}, "r²SCAN+rVV10_structure_of_the_wurtzite_phase": {"cell_A": [[11.414, 0.0, 0.0], [0.0, 13.18, 0.0], [0.0, 0.0, 12.494]], "fractional_positions": {"Zn": "0.9997 0.0007 0.9997; 0.1657 0.2511 0.9996; 0.0016 0.1672 0.2506; 0.1662 0.4181 0.2498; 0.9984 0.0002 0.5002; 0.1650 0.2537 0.5004; 0.0004 0.1668 0.7495; 0.1665 0.4172 0.7498; 0.9998 0.4998 0.0001; 0.1664 0.7486 0.9999; 0.0014 0.6664 0.2502; 0.1648 0.9151 0.2467; 0.9982 0.4995 0.5001; 0.1645 0.7467 0.4998; 0.0006 0.6661 0.7497; 0.1649 0.9154 0.7531; 0.3328 0.0003 0.0008; 0.5005 0.2503 0.9999; 0.3315 0.1692 0.2472; 0.4988 0.4138 0.2501; 0.5016 0.2531 0.5000; 0.3330 0.1687 0.7528; 0.4992 0.4161 0.7498; 0.3332 0.4999 0.0003; 0.4984 0.7499 0.9967; 0.3313 0.6661 0.2507; 0.4997 0.9186 0.2469; 0.3334 0.5002 0.4996; 0.5002 0.7480 0.5035; 0.3325 0.6661 0.7495; 0.5015 0.9168 0.7531; 0.6676 0.0009 0.0001; 0.8338 0.2493 0.9999; 0.6668 0.1664 0.2501; 0.8349 0.4132 0.2498; 0.6686 0.0001 0.5000; 0.8335 0.2487 0.4997; 0.6666 0.1668 0.7498; 0.8343 0.4154 0.7502; 0.6670 0.4979 0.9967; 0.8351 0.7513 0.9967; 0.8355 0.9200 0.2502; 0.6685 0.4974 0.5036; 0.8352 0.7515 0.5032; 0.6670 0.6664 0.7507; 0.8336 0.9181 0.7496", "Cd": "0.3332 0.0004 0.4995; 0.6670 0.6664 0.2502", "S": "0.0010 0.0023 0.1859; 0.1653 0.2523 0.1860; 0.0010 0.1667 0.4374; 0.1655 0.4194 0.4366; 0.0008 0.0002 0.6869; 0.1668 0.2506 0.6871; 0.0003 0.1668 0.9361; 0.1665 0.4173 0.9367; 0.9990 0.5001 0.1869; 0.1666 0.7485 0.1861; 0.9977 0.6651 0.4369; 0.1557 0.9102 0.4323; 0.9997 0.4997 0.6867; 0.1665 0.7500 0.6866; 0.0005 0.6657 0.9359; 0.1660 0.9158 0.9394; 0.3314 0.0017 0.1883; 0.5002 0.2483 0.1861; 0.3330 0.1789 0.4327; 0.5013 0.4189 0.4369; 0.3329 0.0003 0.6993; 0.4998 0.2497 0.6868; 0.3329 0.1676 0.9392; 0.4988 0.4163 0.9361; 0.3338 0.4998 0.1873; 0.4889 0.7547 0.1818; 0.3336 0.6669 0.4375; 0.5109 0.9103 0.4325; 0.3333 0.4998 0.6863; 0.4995 0.7504 0.6899; 0.3324 0.6657 0.9357; 0.5007 0.9176 0.9390; 0.6676 0.0004 0.1865; 0.8344 0.2474 0.1868; 0.6661 0.1666 0.4371; 0.8332 0.4149 0.4367; 0.6663 0.0002 0.6867; 0.8334 0.2493 0.6865; 0.6667 0.1671 0.9365; 0.8346 0.4155 0.9364; 0.6670 0.4882 0.1823; 0.8442 0.7566 0.1823; 0.6687 0.6649 0.4498; 0.8336 0.9167 0.4369; 0.6670 0.4988 0.6899; 0.8341 0.7508 0.6896; 0.6671 0.6663 0.9383; 0.8334 0.9181 0.9358"}}, "run_times": ["one phase's search with PET-MAD, and its r²SCAN+rVV10 relaxations in our DFT code, 2 runs (96 atoms): 89 to 112 s each on 8 vCPUs (Intel Xeon).", "r²SCAN+rVV10 relaxations and responses to fields and strains, for 1 phase, in our DFT code (96 atoms): 9,617 s on 16 vCPUs (AMD EPYC).", "the phases relaxed again in r²SCAN, in our DFT code, with steps from PET-MAD (96 atoms): 69 s on 8 vCPUs (Intel Xeon).", "r²SCAN relaxations and responses to fields and strains, for 1 phase, in our DFT code (96 atoms): 6,549 s on 16 vCPUs (Intel Xeon).", "the phases relaxed again in PBEsol, in our DFT code, with steps from PET-MAD (96 atoms): 69 s on 8 vCPUs (Intel Xeon).", "PBEsol relaxations and responses to fields and strains, for 1 phase, in our DFT code (96 atoms): 4,210 s on 16 vCPUs (AMD EPYC).", "the phases relaxed again in LDA, in our DFT code, with steps from PET-MAD (96 atoms): 79 s on 8 vCPUs (Intel Xeon).", "LDA relaxations and responses to fields and strains, for 1 phase, in our DFT code (96 atoms): 4,805 s on 16 vCPUs (AMD EPYC).", "HSE06 relaxations and responses to fields and strains, for 1 phase, in our DFT code (96 atoms): 310 s on one H100."]}